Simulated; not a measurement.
{"formula": "ErPdBi", "space_group": "F-43m", "property": "relaxed structure and ground state", "method": {"name": "OFR2", "program": "VASP 6.6.1", "in_general": "The crystal is relaxed with density functional theory in VASP, a plane-wave PAW code, using OFR2, a meta-GGA functional that takes the density's Laplacian in place of the orbitals' kinetic energy, with spin. DFT starts from a learned potential's guess (PET-MAD or PET-OMat) where that lies near the starting structure, and from the starting structure too where the guess goes far. A few collinear magnetic orders are tried wherever a moment survives, and the relaxation keeps the starting symmetry unless such an order lowers it. All this is at 0 K, for perfectly ordered crystals, without zero-point energy, spin–orbit coupling, a Hubbard U or long-range dispersion forces. VASP gives the energies, forces and stresses, and our own optimiser moves the atoms and the cell, with the stress corrected for the finite cutoff. In our tests 14 of 17 magnets with up to four atoms gave a result, for 4 to 38 core-hours each, and most larger ones hadn't after three hours on 16 CPUs. Its stress missed its energy's slope by enough to move the volumes of elemental H, Mn and Fe by 4 to 5%, and its forces on Zr were noisy by up to 0.08 eV/Å. Two elements that it doesn't take here converged in it to energies that seem too low by over 0.1 eV per atom, and a compound could do the same.", "caveats": ["Holding 4f in the core can leave false steps in formation energy against La and Lu, which keep it in the valence. We haven't measured them in OFR2. A frozen 4f shell overstates the lanthanides' contraction. In our r²SCAN tests against measured cells, insulators' volumes were typically 2% too large with Pr or Nd and 1 to 2% too small with Dy to Tm, against 0.5% too large with Y, La or Lu.", "In our tests this functional took one or more elements, which it isn't run on, to energies that seem too low by over 0.1 eV per atom. A compound could do the same.", "Our PAW files hold the 4f electrons of Er in the core, as those of a trivalent ion, so its 4f moments and levels are left out unless a method treats that shell by name."]}, "notes": ["Er is calculated as trivalent, with its 4f electrons held in the core, so their moment and levels are left out.", "Holding 4f in the core can leave false steps in formation energy against La and Lu, which keep it in the valence. We haven't measured them in OFR2. A frozen 4f shell overstates the lanthanides' contraction. In our r²SCAN tests against measured cells, insulators' volumes were typically 2% too large with Pr or Nd and 1 to 2% too small with Dy to Tm, against 0.5% too large with Y, La or Lu."], "values": {"volume_Å3_per_atom": 23.81, "density_g_per_cm3": 11.22, "formation_energy_eV_per_atom": -0.997, "band_gap_eV": 0.0, "magnetic_order_without_4f_moments": "none"}, "structure": {"cell": {"a": 6.586}, "sites": [["Er", "4a", 0, 0, 0], ["Pd", "4c", 0.25, 0.25, 0.25], ["Bi", "4b", 0.5, 0.5, 0.5]], "relaxed_in": "OFR2", "starting_structure": "a calculated one from the Materials Project", "before_relaxation": {"space_group": "F-43m", "cell": {"a": 6.642}, "sites": [["Er", "4a", 0, 0, 0], ["Pd", "4c", 0.25, 0.25, 0.25], ["Bi", "4b", 0.5, 0.5, 0.5]]}}, "notes_on_the_results": {"notes": ["Relaxed ErPdBi: space group F-43m, 3 atoms in the primitive cell, 23.81 Å³ per atom, 11.22 g/cm³", "Neighbours: Er has 4 Pd at 2.85 Å and 6 Bi at 3.29 Å. Pd has 4 Bi at 2.85 Å and 4 Er at 2.85 Å. Bi has 4 Pd at 2.85 Å and 6 Er at 3.29 Å.", "Formation energy: −0.997 eV per atom, from hcp Er (space group P6_3/mmc), fcc Pd (space group Fm-3m, ferromagnetic in OFR2, unlike the real metal) and rhombohedral Bi (space group R-3m).", "Magnetism: no moments. No lower state came from starting with parallel spins. Er's 4f moment is left out, since its 4f electrons are held in the core.", "Band gap (OFR2): none, or under 0.05 eV, as the valence and conduction bands touch or nearly do. The density of states at the Fermi level, averaged over about 0.1 eV, is under 0.02 per eV per atom."]}, "run_times": {"this_calculation": ["The learned potential PET-OMat, first guess at the structure, which DFT may not use (3 atoms): 15 s on 4 vCPUs (AMD EPYC).", "VASP, OFR2 single point, 3 runs (3 atoms, light settings): from 33 s (7×7×7 k-mesh) to 53 s (4×4×4 k-mesh, spin-polarised) on 4 vCPUs (Intel Xeon), summing to 2.3 min.", "The learned potential PET-OMat, finite-difference Hessian to precondition DFT's relaxation, 2 runs (3 atoms): 10 s each on 4 vCPUs.", "VASP, OFR2 relaxation (3 atoms, 7×7×7 k-mesh, 3 steps): 8.0 min on 4 vCPUs (AMD EPYC).", "VASP, OFR2 relaxation (3 atoms, 12×12×12 k-mesh, 3 steps): 10 min on 16 vCPUs (AMD EPYC).", "VASP, OFR2 single point with band energies (3 atoms, 9×9×9 k-mesh, bands at 265 k-points): 6.0 min on 4 vCPUs (AMD EPYC).", "Together these used 3.9 vCPU-hours."]}}